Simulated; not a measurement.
{"formula": "C10H24BrN2NaO5", "space_group": "C2", "property": "second-order optical susceptibility", "method": {"name": "r²SCAN perturbation theory to third order, for the electrons at low frequency with the ions held, on the structure from r²SCAN+rVV10", "program": "The DFT code, with our own scripts for the figures over directions", "known_error": "In our tests on 17 crystals with gaps over 1.5 eV in r²SCAN, a main entry was typically 15% from the one measured with infrared light and at worst 3 times it, in NaNO₂, and small entries were far rougher."}, "notes": ["The response has local fields but no excitons, and keeps r²SCAN's own gap, which is about 5.6 eV on its k-mesh, though a mesh can miss the band edges.", "d is half of χ⁽²⁾, in Voigt's notation with x along a, y along b and z normal to both. Symmetry, and Kleinman's at low frequency, gives the entries that aren't listed, and all change sign in the inverted crystal.", "A powder's d is Kurtz and Perry's root mean square over orientations, which ignores phase matching. The largest d is a size, without its sign.", "Miller's ratio is the powder's d over the cube of the mean linear susceptibility.", "The groups that contain hydrogen are held in one orientation here. In a real crystal such groups often turn or are disordered, which can average their share of the effect away.", "The remaining notes are on the crystal's structure and ground state.", "The gap in r²SCAN+rVV10 is typically 20 to 30% too narrow, by our tests."], "values": {"powder_d_pm_per_V": 0.27, "largest_d_with_pump_and_harmonic_polarised_alike_pm_per_V": 0.42, "light_polarised_for_that_d": "at θ = 86° from z and φ = 34° from x", "d_pm_per_V": {"d16": -0.37, "d23": 0.25, "d22": 0.1, "d14": -0.05}, "refractive_indices_for_light_polarised": {"at θ = 52° from z and φ = 180° from x": 1.558, "at θ = 38° from z and φ = 0° from x": 1.592, "along b": 1.599}, "miller_ratio_pm_per_V": 0.08}, "structure": {"cell": {"a": 8.939, "b": 6.441, "c": 12.957, "beta": 104.75}, "sites": [["Na", "2a", 0, 0.0001, 0], ["C", "4c", 0.0826, 0.5277, 0.3559], ["C", "4c", 0.0776, 0.7439, 0.7795], ["C", "4c", 0.115, 0.3606, 0.7835], ["C", "4c", 0.1886, 0.5663, 0.6459], ["C", "4c", 0.226, 0.7986, 0.8641], ["O", "2a", 0, 0.6392, 0], ["O", "4c", 0.1549, 0.1922, 0.1282], ["O", "4c", 0.2119, 0.9559, 0.9181], ["N", "4c", 0.0776, 0.5498, 0.7147], ["H", "4c", -0.0138, 0.7247, 0.8205], ["H", "4c", 0.0339, 0.3483, 0.833], ["H", "4c", 0.0477, 0.871, 0.7219], ["H", "4c", 0.092, 0.5506, 0.0206], ["H", "4c", 0.1025, 0.2277, 0.73], ["H", "4c", 0.0858, 0.3892, 0.4048], ["H", "4c", 0.1092, 0.6662, 0.4054], ["H", "4c", 0.1627, 0.5126, 0.3056], ["H", "4c", 0.1776, 0.4252, 0.5982], ["H", "4c", 0.1572, 0.7022, 0.5948], ["H", "4c", 0.2325, 0.3742, 0.8324], ["H", "4c", 0.1957, 0.0818, 0.3022], ["Br", "2b", 0, 0.046, 0.5]], "relaxed_in": "r²SCAN+rVV10", "starting_structure": "a measured one from the Crystallography Open Database"}, "ground_state": {"method": "r²SCAN+rVV10", "program": "dft", "energy_above_hull_meV_per_atom": 121, "magnetic_order": "none"}, "notes_on_the_results": {"notes": ["The remaining notes are on the crystal's structure and ground state.", "Its volume ends 6% smaller than in the measured structure from which it began. The calculation leaves out thermal and zero-point expansion."]}, "run_times": {"this_property": ["r²SCAN DFPT Raman tensors and χ⁽²⁾ with their ground state (43 atoms, 18 k-points, further k-points of its own for the field's response): 77 s on 16 vCPUs (AMD EPYC)."]}}